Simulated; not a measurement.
{"formula": "Zr6CrTe2", "space_group": "P-62m", "property": "magnetocrystalline anisotropy and orbital moments", "method": {"name": "r²SCAN with spin–orbit coupling, in the projected form, by second variation, summed by tetrahedra", "program": "dft", "known_error": "On 20 ferromagnetic metals in our tests, given their measured structures and orders, it had the measured easy direction for 16 and the anisotropy constant within a factor of two for 10, but another order can reverse its sign. r²SCAN has no unique form for spins that can tilt. On 60 random magnets with small cells, in the DFT code but with smearing, older PAW data and coarser k-meshes, the spin–orbit part in its multicollinear form, which we trust less, differed from the projected form's by a median of 21%, and had the other sign for 6. In the projected form, second variation came within 10% of self-consistent runs for 56 of the 58 of those that had both."}, "notes": ["The anisotropy is for 0 K, and includes the dipolar energy. We haven't tested the orbital moments against measurements.", "An element's sites are numbered as they come in the structure.", "The remaining notes are on the crystal's structure and ground state.", "r²SCAN can give a metal moments that are too large, or that the real one lacks, and can choose the wrong order.", "r²SCAN puts the magnetic metals Cr, Fe and Co too low in energy beside many of their compounds, so this crystal's energy above the hull may be too high."], "values": {"anisotropy_constant_MJ_per_m3": 0.82, "anisotropy_energy_meV_per_magnetic_atom": 1.0, "easy_axis": "c", "hard_axis": "a", "direction_is_clear_of_the_k_point_error": true, "orbital_moments_μB": {"spins along c": {"Zr2": -0.015, "Cr": -0.033}, "spins along [120]": {"Zr2": -0.004, "Cr": -0.032}}}, "structure": {"cell": {"a": 7.768, "c": 3.755}, "sites": [["Zr", "3f", 0.4065, 0, 0], ["Zr", "3g", 0.7561, 0, 0.5], ["Cr", "1a", 0, 0, 0], ["Te", "2d", "1/3", "2/3", 0.5]], "relaxed_in": "r²SCAN", "starting_structure": "a calculated one from the Alexandria database"}, "ground_state": {"method": "r²SCAN", "program": "dft", "energy_above_hull_meV_per_atom": 25, "magnetic_order": "antiferromagnetic"}, "notes_on_the_results": {"notes": ["In the calculated order, spins are parallel out to 7.51 Å, and opposed in 2/3 of the Cr–Cr pairs at 7.77 Å and in 2/3 at 8.63 Å. The real crystal's pattern can be another.", "Spin–orbit coupling is added to the collinear state by second variation. In r²SCAN the spin moments within atomic spheres are Zr1 ±0.03, Zr2 ±0.04, Cr ±2.66 μB.", "The easiest direction is c. Spins along [120] cost 1.01 meV per magnetic atom more, and along a, the hardest, 1.15. The barrier between the first two is K = 0.82 MJ/m³, to within about 0.12 from the k-points and how they are summed. The order has less symmetry than the crystal, and this is for the domain whose spins are reversed by the shortest step along [110] and kept by that along a.", "In meV per magnetic atom, the energy along [120] less that along c is made of +0.68 from spin–orbit coupling in second variation with smearing, +0.30 from removing the smearing and +0.03 from the dipolar fields between the atoms (without a sample's shape). Half the change in each element's spin–orbit energy is Zr +0.70, Cr −0.03, Te +0.01. That splits what two elements cause together equally between them, and would add up to the first part if second order were exact.", "Orbital moments are means over a site's atoms, projected on orthogonalised (Löwdin) atomic orbitals, in second variation, and positive where parallel to the atom's spin.", "The dipolar part is summed over the spin density of the run without spin–orbit coupling. It leaves out each atom's field on itself, taking an atom to be all the points that lie nearest to it. With touching spheres as the atoms, it would be +0.02 meV per magnetic atom, in place of +0.03.", "In its projected form, r²SCAN sees the spin density only along the direction that is being tested, so a tilt of the spins away from that direction has no exchange field.", "The finest k-mesh has 4,050 points. The directions' energies are summed on it by tetrahedra, which have no smearing but converge more slowly with the k-mesh. The density, the spin and orbital moments and the elements' shares have a Gaussian smearing of 0.1 eV. The PAW data and the cutoff, of 528 eV, are the defaults of the DFT code."]}, "run_times": {"this_property": ["r²SCAN single point (18 atoms, 150 k-points, spin-polarised): 4.4 min on 8 vCPUs (Intel Xeon).", "NumPy and SciPy, dipolar sum over the spin density: 18 s on 8 vCPUs (Intel Xeon).", "r²SCAN single point with force-theorem magnetic anisotropy, continued from the converged state, 2 runs (18 atoms, 150 k-points, spin-polarised): 24 min (1,200-point k-mesh for the non-self-consistent bands) and 40 min (4,050-point k-mesh for the non-self-consistent bands) on 8 vCPUs (Intel Xeon).", "Together these used 9.1 vCPU-hours."]}}